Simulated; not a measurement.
{"formula": "Y2Co2SiC", "space_group": "Immm", "property": "Bader charges", "method": {"name": "r²SCAN, with Bader's analysis of the density", "program": "our DFT code", "known_error": "In our tests on over 100 crystals, our DFT code's and VASP's mean charges of an element differed by 0.01 e in the median, and by about 0.3 e at most, in perchlorates, where our DFT code's match a calculation with all the electrons."}, "notes": ["A Bader charge is not an oxidation state: in a salt it's usually smaller, and in an alloy it also counts how the atoms share the space.", "Our own script averages the atoms' charges, and gives any maximum of the density on a bond between two like atoms of a non-metal or metalloid to those atoms.", "Electrons between the atoms, as in an electride, count as an atom's unless the density has a maximum there.", "The remaining notes are on the crystal's structure and ground state.", "r²SCAN can give a metal moments that are too large, or that the real one lacks, and can choose the wrong order."], "structure": {"cell": {"a": 3.781, "b": 6.089, "c": 8.601}, "sites": [["Y", "4i", 0, 0, 0.3074], ["Co", "4g", 0, 0.2085, 0], ["Si", "2b", 0, 0.5, 0.5], ["C", "2d", 0.5, 0, 0.5]], "relaxed_in": "r²SCAN", "starting_structure": "a calculated one, made by putting other elements into a structure from the Materials Project or the Crystallography Open Database and relaxing it with the learned potential PET-OMat"}, "values": {"mean_charges_e": {"Y": 1.72, "Co": -0.7, "Si": -0.42, "C": -1.63}, "mean_basin_volumes_Å3": {"Y": 15.7, "Co": 17.1, "Si": 19.9, "C": 13.7}}, "ground_state": {"method": "r²SCAN", "program": "our DFT code", "energy_above_hull_meV_per_atom": 0, "magnetic_order": "antiferromagnetic"}, "run_times": {"this_property": ["Our DFT code, r²SCAN single point with Bader charges (12 atoms, 504 k-points, spin-polarised): 78 s on 16 vCPUs (AMD EPYC)."]}}